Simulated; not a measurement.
{"formula": "K2Sn2Si2O7", "space_group": "P-3m1", "property": "lattice thermal conductivity", "of": {"temperature_K": 600}, "method": {"name": "the phonons' Boltzmann equation with three-phonon, four-phonon and isotope scattering, and wave-like tunnelling between branches, on forces from r²SCAN", "program": "The DFT code, phono3py 4.13 and FourPhonon 1.3, with our own scripts for the force constants", "known_error": "In our test of r²SCAN near 300 K on 7 crystals with such strongly damped phonons, it was typically a factor of 1.4 from the measured value, and mostly too low."}, "notes": ["The crystal is taken as perfectly ordered, and any mixing of its elements on one kind of site, as in a solid solution, would usually lower the conductivity, and greatly if their masses differ widely.", "The conductivity is a mean over directions, for the perfect lattice as it is at 0 K, whether or not that survives to this temperature.", "The force constants were fitted to the forces in 88 randomly displaced supercells, with Born charges found by perturbation theory with r²SCAN.", "The strongest bonds set the cubic forces' share, which says little of a loosely held atom.", "The carriers' medians are weighted by the heat that each mode carries, and that of the free path needn't be the product of the other two. These medians follow whichever modes still carry the heat, so more scattering can raise them.", "The carriers' speed along a direction is only its part that way, and the figures that name no direction are of the mean.", "Branches are counted from the lowest at each wavevector.", "The phonons' mesh has 567 wavevectors, and a listed mode's share of the heat is that of all its equivalent wavevectors together. The modes nearest Γ also stand for the longer waves that the mesh misses, so their shares, and those of the lowest frequencies, depend on the mesh. The four-phonon rates are sampled at random, so the lifetime and share of a mode that is scattered mostly that way can be far off.", "Tunnelling between branches is in the conductivity, and is left out of the shares of the heat and of the medians.", "An element's sites are numbered in the order in which the structure lists them.", "Wavevectors q are in the reciprocal axes of the conventional cell.", "The values leave out spin–orbit coupling.", "The remaining notes are on the crystal's structure and ground state.", "The gap in r²SCAN is typically 20 to 30% too narrow, by our tests."], "caution": "Some of these results are doubtful; see the notes after them.", "values": {"conductivity_W_per_m_K": 1.9, "conductivity_by_axis_W_per_m_K": {"a": 2.4, "b": 2.4, "c": 1.1}, "isotopically_pure_conductivity_W_per_m_K": 2.0, "conductivity_in_100_nm_grains_W_per_m_K": 1.7, "conductivity_by_axis_within_one_100_nm_grain_W_per_m_K": {"a": 2.0, "b": 2.0, "c": 1.0}, "frequency_below_which_heat_is_carried_in_100_nm_grains_cm-1": {"50%": 71, "90%": 443}, "percent_of_heat_by_the_lowest_three_branches_in_100_nm_grains": 61, "lattice_thermal_diffusivity_mm2_per_s": 0.82, "isochoric_heat_capacity_MJ_per_m3_K": 2.39, "heat_carriers": {"median_free_path_nm": 8.7, "median_speed_km_per_s": 2.8, "median_lifetime_ps": 3.3, "percent_of_heat_capacity_that_carries_half_the_heat": 1.4}, "heat_carriers_along_the_best_direction": {"median_speed_km_per_s": 2.3, "median_lifetime_ps": 3.3, "percent_of_heat_capacity_that_carries_half_the_heat": 0.75}, "heat_carriers_along_the_worst_direction": {"median_speed_km_per_s": 2.1, "median_lifetime_ps": 3.5, "percent_of_heat_capacity_that_carries_half_the_heat": 0.62}, "frequency_below_which_heat_is_carried_cm-1": {"50%": 63, "90%": 254}, "percent_of_heat_by_frequency_cm-1": {"0 to 100": 81, "100 to 200": 9, "200 to 300": 1, "300 to 400": 1, "400 to 500": 2, "500 to 600": 4, "over 600": 3}, "percent_of_heat_by_branch": {"1": 15, "2": 23, "3": 27, "4": 9, "5": 6, "6": 1, "7 to 39": 19}, "modes_that_carry_the_most_heat": [{"branch": 3, "at": "q = (1/9, 0, 0)", "equivalent_wavevectors": 6, "frequency_cm-1": 47, "speed_km_per_s": 5.8, "lifetime_ps": 12, "percent_of_heat": 10.3}, {"branch": 3, "at": "q = (0, 1/9, 1/7)", "equivalent_wavevectors": 6, "frequency_cm-1": 50, "speed_km_per_s": 5.4, "lifetime_ps": 6.7, "percent_of_heat": 4.1}, {"branch": 3, "at": "q = (1/9, 0, 1/7)", "equivalent_wavevectors": 6, "frequency_cm-1": 49, "speed_km_per_s": 5.3, "lifetime_ps": 6.4, "percent_of_heat": 3.8}, {"branch": 2, "at": "q = (1/9, 0, 0)", "equivalent_wavevectors": 6, "frequency_cm-1": 25, "speed_km_per_s": 2.9, "lifetime_ps": 10, "percent_of_heat": 2.2}, {"branch": 2, "at": "q = (1/9, 1/9, 1/7)", "equivalent_wavevectors": 12, "frequency_cm-1": 47, "speed_km_per_s": 3.1, "lifetime_ps": 5.4, "percent_of_heat": 1.8}, {"branch": 1, "at": "q = (1/9, 0, 0)", "equivalent_wavevectors": 6, "frequency_cm-1": 18, "speed_km_per_s": 2.5, "lifetime_ps": 11, "percent_of_heat": 1.7}, {"branch": 2, "at": "q = (1/9, 0, 1/7)", "equivalent_wavevectors": 6, "frequency_cm-1": 31, "speed_km_per_s": 3.3, "lifetime_ps": 6.5, "percent_of_heat": 1.5}, {"branch": 2, "at": "q = (0, 1/9, 1/7)", "equivalent_wavevectors": 6, "frequency_cm-1": 30, "speed_km_per_s": 3.2, "lifetime_ps": 6.2, "percent_of_heat": 1.4}], "heat_capacity_weighted_anharmonic_linewidth_percent_of_frequency": 5.5, "that_linewidth_without_four_phonon_scattering_percent": 3.6, "cubic_forces_at_classical_thermal_displacements_percent_of_harmonic": 22, "four_phonon_percent_of_heat_carrying_phonons_scattering": 22, "tunnelling_percent_of_conductivity": 18}, "structure": {"cell": {"a": 5.558, "c": 7.599}, "sites": [["K", "2d", "1/3", "2/3", 0.4073], ["Sn", "2d", "1/3", "2/3", 0.8801], ["Si", "2c", 0, 0, 0.216], ["O", "1a", 0, 0, 0], ["O", "6i", 0.1603, 0.8397, 0.7162]], "relaxed_in": "r²SCAN", "starting_structure": "a calculated one, made by putting other elements into a structure from the Materials Project or the Crystallography Open Database and relaxing it with the learned potential PET-OMat"}, "ground_state": {"method": "r²SCAN", "program": "dft", "energy_above_hull_meV_per_atom": 0, "magnetic_order": "none"}, "notes_on_the_results": {"notes": ["The conductivity would be 28% higher without four-phonon scattering, and unchanged in the relaxation-time approximation.", "Our own correction for the longest sound waves, which phono3py's mesh samples poorly, gives 10% of the conductivity.", "The grains' walls are taken to scatter every phonon. The conductivity in grains includes 0.35 W/(m K) of tunnelling, which was calculated again with the walls' scattering added to the modes' widths. The values by axis within one grain include tunnelling.", "Tunnelling isn't calculated again for the mean values without four-phonon scattering and with one isotope of each element, but is held at 0.35 W/(m K).", "By the fitted force constants, the lowest optical mode at Γ is 66 cm⁻¹, moving the atoms mostly perpendicular to c, with 74% of its kinetic energy on Sn and 16% on O (16% on O2); and the lowest mode of the waves that double the cell, at A, is 39 cm⁻¹, moving the atoms mostly perpendicular to c, with 62% of its kinetic energy on Sn, 23% on O (20% on O2) and 11% on Si. Under 40 cm⁻¹ the fit can be off by tens of cm⁻¹, and can hide a weak instability. A mode can be low because its atoms are heavy, so these shares needn't show which atom is held most loosely.", "At 600 K its phonons are strongly damped. Heat then also shifts their frequencies, which is left out, and can change the value by a third or more.", "A separate calculation of its harmonic spectrum, by frozen waves, found no imaginary mode at its own wavevectors."]}, "run_times": {"this_property": ["Drawing of randomly displaced supercells: 1 s on 4 vCPUs (AMD EPYC).", "r²SCAN single point, 58 runs: from 6 s (52 atoms, 2×2×2 k-mesh) to 15 s (65 atoms, 2×2×2 k-mesh) on 16 vCPUs (AMD EPYC), summing to 9.0 min.", "r²SCAN single point, 34 runs: from 12 s (39 atoms, 2×2×2 k-mesh) to 36 s (52 atoms, 6 k-points) on 4 vCPUs, summing to 10 min.", "r²SCAN DFPT permittivity and Born charges with their ground state (13 atoms, 48 k-points, further k-points of its own for the field's response): 11 s on 16 vCPUs (AMD EPYC).", "phono3py and FourPhonon, phonon Boltzmann transport with three-phonon scattering and randomly sampled four-phonon processes, after a fit of force constants to given forces (13 atoms, 567 three-phonon q-points): 2.4 min on 16 vCPUs (Intel Xeon).", "Together these used 3.7 vCPU-hours."]}}